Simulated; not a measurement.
{"formula": "CuInTe2", "space_group": "I-42d", "property": "the band gap as a Kohn–Sham gap plus an explicit derivative discontinuity", "method": {"name": "the GLLB-SC potential, starting from the crystal as relaxed in r²SCAN+rVV10", "program": "GPAW 26.7.0", "run_in": "GLLB-SC", "in_general": "Kuisma and colleagues' potential (2010) models exact exchange, and jumps when an electron is added. It runs self-consistently on the ground state's structure, in any antiferromagnetic order, without spin–orbit coupling. Against measured gaps (Tran and Blaha's list, 2017), at measured cells, ours err by 0.35 eV without bias for 29 common s–p semiconductors. They average 0.8 eV too high for 19 wide-gap insulators, and 0.9 too low for four copper(I) compounds. GPAW gives the levels and the discontinuity, and our own scripts find the band edges. Any check in JDFTx uses pseudopotentials from an atomic solver of our own, since it can't read GPAW's files."}, "structure": {"cell": {"a": 6.199, "c": 12.415}, "sites": [["Cu", "4a", 0, 0, 0], ["In", "4b", 0, 0, 0.5], ["Te", "8d", 0.2156, 0.25, 0.125]], "relaxed_in": "r²SCAN+rVV10", "starting_structure": "a measured one from the Crystallography Open Database"}, "values": {"band_gap_in_GLLB-SC_in_eV": 0.7, "excess_of_the_least_direct_gap_over_the_band_gap_in_GLLB-SC_in_eV": 0}, "notes_on_the_results": {"notes": ["Band gap in GLLB-SC, by GPAW, on the structure that r²SCAN+rVV10 gave: 0.70 eV, direct, at Γ.", "The Kohn–Sham levels lie 0.50 eV apart, and the derivative discontinuity raises the empty ones by 0.20 eV.", "Band gap in r²SCAN+rVV10 itself, by our DFT code in the ground state: 0.46 eV, direct, at Γ."]}, "run_times": {"this_calculation": ["GPAW, GLLB-SC ground state and band-edge search (8 atoms, 75 k-points): 2.3 min on 16 vCPUs (AMD EPYC)."]}}